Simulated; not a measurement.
{"step": "MoO2Br2* + SiH3* → MoO2Br* + SiH3Br*", "face": "Mo(110)", "about": "Part of a network of reactions for the thermal atomic layer deposition of Mo on itself. The slab was cut from the crystal at rev-vdW-DF2's lattice (a = 3.149 Å), and is 6.7 Å thick, with its lowest 50% of atoms held. In rev-vdW-DF2's tests of this slab with Cl, CO and an adatom, a finer k-mesh than the energies' moved an energy of adsorption by up to 0.03 eV (1.5%), a wider cell (where the site was the same) by 0.02 eV (0.8%), and more held layers by 0.02 eV (0.9%), where the percentages are of those energies' mean size. ", "method": "Plane-wave PAW DFT in our DFT code. rev-vdW-DF2 made the structures and vibrations, from starts that learned potentials proposed, and r²SCAN+rVV10, optB88-vdW and RPBE are single points on those structures. optB88-vdW is close kin to rev-vdW-DF2, so their agreement shows little, and RPBE has no dispersion, so it binds large fragments too weakly. A star marks what is adsorbed. Each fragment is alone in its cell on a clean face, where a film that grows is crowded and rough. Energies are electronic, with no zero-point energy unless they say so. The slab is Mo64, with its lowest 32 atoms held, in a cell of 1.12 nm² by 32.5 Å, with a dipole correction. Its k-mesh is 2×2 shifted for structures and 3×3 for energies, which are extrapolated from a Gaussian smearing of 0.2 eV. Each energy had a search for lower electronic states. rev-vdW-DF2's also tested for a magnet, and the other methods have spin only where it found one. Wavenumbers are with the slab held still, so by the reduced mass the stretch of a bond to one of its atoms is too low, by up to about half where that atom is much the lighter. Reactants and products are each at their lowest found, and apart, from runs that aren't among those timed here. For a metal complex that any cycle doses, a whole silane, H2, O2, O3 and N2O, that is only among the forms in which it lands from the gas. Atoms count as bonded within 1.22 times the sum of their covalent radii plus 0.1 Å, and hollows of different stacking aren't told apart.", "search": "The learned potential PET-MAD began 36 scans and 80 guesses with the bonds half made, and refined the lowest. Another learned potential climbed from 32 copies of the lowest tops. DFT tried 1 of the lowest paths, and a lower one may exist. Moves between sites and conformers are taken to be faster than the step. One calculator jumped between all these structures, which is the likely cause of any warning on its trajectory's energy.", "known_errors": ["Against 15 barriers of small molecules on Ru, Rh, Ir and NiAl, derived from measurements (three are those of functionals that match molecular beams, one of them RPBE), the mean absolute error was 0.41 eV (46% of the mean size) in rev-vdW-DF2, 0.50 (55%) in r²SCAN+rVV10, 0.35 (39%) in optB88-vdW and 0.16 (18%) in RPBE. On average rev-vdW-DF2 put the 7 from the gas 0.56 eV (77%) too low, the 5 splittings on the surface 0.29 eV (31%) too low and the 3 recombinations 0.28 eV (22%) too high. In rev-vdW-DF2, 29 differences between them of over 0.2 eV (0.87 on average) were 58% off, and 86% had the right sign. So rev-vdW-DF2 missed our pass mark (0.2 eV and 25%, with differences under 50% off and 85% right in sign). RPBE met it. Trends between faces are barely tested. No measured case had a halogen, a precursor or a large ligand, or was on Mo or a silicide.", "In all 26 whole reactions that were checked against tabulated enthalpies (of metal halides, carbonyls and RuO₄), all four methods put the way from the gaseous precursor to the film too far uphill, by a mean 1.6 to 1.9 eV a molecule (47% to 57% of the mean size). Their spread doesn't show this error, and how it's shared among the steps is unknown.", "A random 162 steps were searched again on PET-MAD alone, about three times as hard and from another seed. In rev-vdW-DF2 its top was over 0.1 eV lower (about 14% of a typical barrier) in 24, and that much higher in 11. Only 10 of the lower ones were converged saddles that lead to the products, and those were at most 0.5 eV lower.", "As a test of the program alone, VASP made r²SCAN+rVV10 single points on the same structures for 1099 steps of smaller fragments without spin. Its barriers differed from our DFT code's by a mean 0.004 eV (0.6% of their mean size), and by at most 0.03."], "outcome": "On the lowest proposed path DFT couldn't converge this step's saddle, so the barrier is only an estimate, which may be too high or too low. The top is no stationary point: DFT relaxed it with its reacting coordinates held where PET-MAD's path was highest, and with springs on any other bond within the adsorbate that was about to part. Its distances from the slab were held too, as a first relaxation slid away from that point or was otherwise unsound. ", "reaction_energy_eV": {"rev-vdW-DF2": 1.0, "r²SCAN+rVV10": 1.02, "optB88-vdW": 0.98, "RPBE": 0.64, "range": "0.38 eV, 42% of their mean size (0.04 eV without RPBE)", "signs": "agree"}, "in_rev-vdW-DF2": {"apart": {"MoO2Br2*": "Mo to 4 Mo; Br to 3 Mo; Br to 2 Mo; O to 2 Mo; O to 3 Mo", "SiH3*": "Si to 3 Mo; H to 1 Mo (×2)", "MoO2Br*": "Mo to 4 Mo; Br to 1 Mo; O to 3 Mo (×2)", "SiH3Br*": "Si to 3 Mo; H to 1 Mo (×3)"}, "at_the_top": {"bonds_to_the_slab_Å": {"Mo1–Mo(s)": [2.59, 2.68, 2.87], "Br3–Mo(s)": [2.63, 2.66, 2.74], "O4–Mo(s)": [1.98]}, "own_bonds_Å": {"Mo1–Br3": 3.04, "Mo1–O4": 1.86, "Mo1–O5": 1.71, "Br2–Si6": 2.23, "Si6–H7": 1.49, "Si6–H8": 1.49, "Si6–H9": 1.49}, "bader_charge_e": -0.98, "bader_charges_e": {"Mo1": 1.31, "Br2": -0.69, "Br3": -0.47, "O4": -1.0, "O5": -0.82, "Si6": 2.62, "H7": -0.65, "H8": -0.64, "H9": -0.64}, "work_function_eV": {"clean": 4.84, "with_it": 4.84}, "d_band_centre_of_the_bonded_atoms_when_clean_eV": -0.21, "largest_move_of_a_slab_atom_Å": 0.18, "wavenumbers_cm-1": "7i 5 13 29 32 56 66 85 87 97 128 132 154 184 227 412 434 609 612 657 906 911 925 928 2180 2194 2195", "structure_Å": "Mo1 0.00 0.00 2.18; Br2 0.77 2.00 7.48; Br3 1.68 2.53 2.10; O4 -1.64 -0.86 2.14; O5 1.15 -0.24 3.43; Si6 1.22 2.44 9.62; H7 0.12 1.87 10.45; H8 2.51 1.80 9.97; H9 1.30 3.91 9.80; Mo(s) 1.01 -1.08 0.06; Mo(s) 0.14 1.60 0.04; Mo(s) -1.73 -1.10 0.17; Mo(s) 2.97 1.46 0.04; Mo(s) 1.90 4.12 0.02"}}, "notes": ["Past the top further bonds part, to give MoO2* + SiH3Br* + Br*, so the path doesn't end at the equation's products, and any backward rate follows only from detailed balance."], "run_times": ["a search for a fragment's poses with the learned potential PET-MAD (69 atoms): 492 s on 16 vCPUs (AMD EPYC).", "a search for a step's saddles with the learned potential PET-MAD (73 atoms): 1,624 s on 16 vCPUs (AMD EPYC).", "rev-vdW-DF2 search for a saddle and its ends in our DFT code, with the learned potential PET-MAD choosing the steps (73 atoms): 3,135 s on 16 vCPUs (Intel Xeon).", "rev-vdW-DF2 relaxation of a slab in our DFT code (64 atoms): 29 s on 16 vCPUs (AMD EPYC).", "rev-vdW-DF2 single point on a slab in our DFT code, with a search for lower electronic states, 3 runs (64 to 73 atoms): 37 to 875 s each on 16 vCPUs (AMD EPYC, Intel Xeon).", "r²SCAN+rVV10 single point on a slab in our DFT code, with a search for lower electronic states, 2 runs (64 to 73 atoms): 246 to 293 s each on 16 vCPUs (AMD EPYC, Intel Xeon).", "optB88-vdW single point on a slab in our DFT code, with a search for lower electronic states, 2 runs (64 to 73 atoms): 48 to 158 s each on 16 vCPUs (AMD EPYC, Intel Xeon).", "RPBE single point on a slab in our DFT code, with a search for lower electronic states, 2 runs (64 to 73 atoms): 77 to 87 s each on 16 vCPUs (AMD EPYC, Intel Xeon).", "searches for saddles and their ends with a learned potential, and not DFT (73 atoms): 36 s on one shared H100.", "rev-vdW-DF2 relaxation of a held top in our DFT code, with the learned potential PET-MAD choosing the steps (73 atoms): 105 s on 16 vCPUs (Intel Xeon).", "rev-vdW-DF2 force constants of an adsorbate by finite differences in our DFT code, 2 runs (73 atoms): 565 to 1,638 s each on 16 vCPUs (AMD EPYC, Intel Xeon)."]}